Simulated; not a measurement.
{"material": "amorphous Hf₅₁Al₄₉ oxynitride with 12% N", "nominal_atomic_percent": {"Al": 18.45, "Hf": 19.2, "N": 7.48, "O": 54.86}, "how_its_cells_were_made": "The learned potential PET-MAD-S 1.6 cooled 6 melts of about 100 atoms (starting temperature 4000 to 4500 K) at 88 to 99 K/ps, with its pressure corrected to DFT's, to 45% of their starting temperature, and then to 300 K in a few ps. VASP, in r²SCAN+rVV10 without spin, then relaxed each glass's atoms and volume at 0 K. Springs kept the hot anions from pairing. So fast a quench leaves more disorder than a real glass has, and the composition may really crystallise or unmix.", "cell": "Number 5 of 6. One cell's values scatter about the glass's.", "atoms_in_the_cell": {"Al": 19, "Hf": 19, "N": 7, "O": 56}, "structure": {"method": "A learned potential's quench, last relaxed in r²SCAN+rVV10 by our DFT code.", "cubic_cell_side_angstrom": 10.437, "positions_angstrom": {"Al": [[5.65, 1.74, 3.0], [8.74, 2.12, 9.29], [3.25, 3.31, 2.11], [8.63, 1.05, 1.18], [9.15, 9.88, 3.26], [3.64, 0.3, 1.09], [1.93, 10.19, 7.21], [4.26, 5.56, 7.24], [3.37, 1.89, 8.58], [0.95, 5.6, 6.63], [0.08, 2.5, 7.02], [4.21, 7.68, 1.35], [9.93, 2.45, 3.97], [5.15, 3.88, 10.01], [5.95, 0.74, 9.38], [6.6, 6.34, 10.27], [1.19, 10.19, 10.05], [0.83, 7.63, 8.93], [8.16, 10.32, 6.16]], "Hf": [[4.33, 8.53, 8.83], [1.59, 8.06, 2.28], [6.67, 9.29, 1.36], [2.8, 2.86, 5.44], [3.31, 7.83, 5.44], [10.27, 8.19, 5.53], [7.92, 4.33, 1.94], [7.32, 7.64, 7.44], [0.87, 2.55, 0.12], [9.02, 9.84, 8.94], [8.68, 5.11, 5.02], [5.11, 0.28, 5.91], [5.32, 4.6, 4.39], [1.13, 4.91, 3.24], [2.58, 5.28, 10.25], [7.38, 2.49, 6.77], [6.41, 7.84, 4.3], [9.5, 7.47, 0.9], [9.17, 5.09, 8.94]], "N": [[1.57, 3.94, 1.42], [8.85, 1.1, 7.58], [0.79, 8.53, 0.39], [3.34, 4.15, 3.75], [10.07, 0.85, 10.12], [9.47, 4.14, 3.31], [4.98, 9.97, 10.43]], "O": [[7.68, 3.41, 8.59], [6.99, 9.01, 8.86], [6.82, 0.81, 2.06], [4.68, 9.12, 4.61], [4.43, 4.13, 6.2], [7.56, 9.08, 3.31], [7.17, 5.74, 3.5], [4.64, 1.65, 4.5], [5.53, 7.94, 2.41], [6.31, 3.36, 2.95], [2.86, 6.59, 1.34], [6.66, 9.14, 6.06], [9.42, 10.05, 5.0], [2.67, 0.27, 8.91], [4.95, 6.5, 4.91], [4.03, 4.2, 0.84], [3.72, 9.39, 7.03], [2.33, 7.11, 3.91], [9.47, 5.16, 7.0], [7.57, 0.86, 10.01], [10.34, 8.57, 3.28], [3.74, 1.65, 6.87], [10.18, 3.18, 8.79], [5.19, 7.15, 7.47], [8.09, 7.07, 5.51], [0.53, 7.23, 7.18], [7.46, 7.49, 0.82], [6.98, 4.18, 5.7], [2.7, 7.54, 9.12], [0.37, 6.39, 2.08], [5.05, 7.19, 10.3], [3.27, 9.16, 1.85], [7.04, 1.09, 5.31], [8.77, 2.81, 0.74], [0.8, 5.7, 9.3], [9.3, 2.85, 5.66], [2.74, 6.2, 6.6], [1.99, 0.92, 0.8], [1.28, 1.3, 6.63], [9.45, 1.15, 2.83], [7.3, 6.05, 8.68], [6.11, 0.96, 7.63], [2.32, 3.09, 9.32], [8.92, 5.48, 0.54], [1.37, 3.86, 6.57], [0.22, 6.02, 4.95], [1.22, 2.72, 4.08], [8.95, 8.9, 7.07], [6.47, 4.69, 0.4], [8.74, 9.6, 1.22], [4.91, 2.21, 9.51], [9.38, 7.55, 9.26], [4.23, 4.93, 8.89], [0.68, 9.46, 8.4], [4.16, 1.73, 1.98], [1.63, 9.11, 5.72]]}}, "density": {"method": "The volume that VASP's r²SCAN+rVV10 gave after the learned potential's quench.", "known_error": "It was 4% from the measured density (root mean square) in 45 oxide glasses and dense films.", "g_per_cm3": 7.15}, "thermal_conductivity": {"method": "Calculated by the harmonic theory of Allen and Feldman, in r²SCAN+rVV10 without spin, by our plane-wave PAW DFT code. That relaxed the cell's atoms again at its volume, to 0.003 eV/Å, and found its force constants by perturbation theory, at 500 eV and Γ. They were interpolated to 4×4×4 wavevectors, with the long-ranged forces of the Born charges. A mode's diffusivity sums its couplings to the others by the heat flux, and we gave that sum's delta function a Gaussian's standard deviation of 1.3 meV, which is four spacings of the lower half of the modes. The modes have Bose–Einstein statistics, and the structure is frozen at every temperature. Anharmonicity, the long free paths of sound waves, any electrons' heat and a film's interfaces are left out.", "known_error": "It usually reads low, and it failed its check on films. For about 55 bulk oxide glasses at room temperature, it gave a median 0.8 of the measured value, and 0.65 to 1.1 for eight in ten. About a quarter of those were measured as diffusivities, which we multiplied by our own heat capacities. For 19 oxide and nitride films the median was 0.8 too, but that range was 0.5 to 1.6, and it predicted the changes between one laboratory's films no better than assuming none. In–Zn and In–Ga–Zn oxides read 0.45 to 0.75, and no oxide of Hf or Zr could be checked. Other temperatures are nearly unchecked, and the cold values can be much lower still, as Si₃N₄'s was at 100 K.", "at_300_k_w_per_m_k": 0.933, "along_x_y_and_z_at_300_k_w_per_m_k": [0.958, 0.928, 0.914], "by_temperature_w_per_m_k": {"100 K": 0.377, "150 K": 0.567, "200 K": 0.724, "250 K": 0.844, "300 K": 0.933, "400 K": 1.05, "500 K": 1.11, "600 K": 1.15}}, "dielectric_response": {"method": "Perturbation theory in r²SCAN+rVV10 by our DFT code, on a shifted 2×2×2 mesh, with the ions' part from the harmonic modes at Γ. One soft mode can dominate that part in a cell.", "known_error": "These weren't themselves checked against measurements. In 356 oxide cells both constants were a median 2% above those of a method in VASP, whose static constant erred by about 25% against measured oxides. That one was 1.6 to 1.8 times too high for five of nine films with much La or Zr, and only 0.4 to 0.6 of the four highest measured constants, those of Nb₂O₅, SrTa₂O₆, LaLuO₃ and a bismuth borate.", "electronic_dielectric_constant": 4.11, "static_dielectric_constant": 22.0, "mean_born_charges_e": {"Al": 2.93, "Hf": 4.87, "N": -2.84, "O": -2.29}}, "run_times": ["r²SCAN+rVV10 relaxation, perturbation theory with a field and Allen–Feldman sums in our DFT code (101 atoms): 583 s on 16 vCPUs (AMD EPYC)."]}